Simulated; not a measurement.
{"formula": "SrZn2Sb2", "space_group": "P-3m1", "property": "point defect", "of": {"defect": "Zn vacancy"}, "method": {"name": "r²SCAN+rVV10 supercell at one k-point, searched from several starting structures in PBEsol, corrected for its size, and set against HSE06's band edges", "program": "VASP 6.6.1, with our DFT code for the band edges and the permittivity, and pydefect 0.10.1 for the correction", "known_error": "This sort of defect wasn't checked systematically, but donors' levels deeper than 0.1 eV were 0.4 eV from measured ones on average, and anion vacancies' 0.6 eV; formation energies were 0.5 eV off for Schottky and Frenkel pairs, nearly all in halides, and a like calculation of neutral oxygen vacancies was 0.8 eV off; those tests had no host whose gap r²SCAN closes."}, "notes": ["At a charge of 0 or above, the vacancy's holes can bond the anions around it in many ways. So further starting structures brought those anions together, or moved one towards the empty site. The most promising new structures, if any, were also relaxed in r²SCAN+rVV10, and count where it finds them clearly lower. A still lower one isn't ruled out."], "caution": "Some of these results are doubtful; see the notes after them.", "structure": {"cell": {"a": 4.486, "c": 7.684}, "sites": [["Sr", "1a", 0, 0, 0], ["Zn", "2d", "1/3", "2/3", 0.3669], ["Sb", "2d", "1/3", "2/3", 0.729]], "relaxed_in": "r²SCAN+rVV10", "starting_structure": "a measured one from the Crystallography Open Database"}, "values": {"host_band_gap_eV": 0.38, "stable_charges": [0, -1, -2], "transition_levels": [{"charges": "0/-1", "above_valence_band_eV": 0.01, "below_conduction_band_eV": 0.36, "kind": "shallow acceptor"}, {"charges": "-1/-2", "above_valence_band_eV": 0.05, "below_conduction_band_eV": 0.33, "kind": "shallow acceptor"}], "formation_energy_with_fermi_level_at_valence_band_top_eV": {"0": 0.92, "-1": 0.93, "-2": 0.98}, "formation_energy_with_fermi_level_in_mid_gap_eV": 0.6, "growth_for_these_energies": {"favours_the_defect": "most", "chemical_potentials_from_elements_at_0_K_eV": {"Zn": -0.2}, "in_equilibrium_with": ["solid SrZnSb₂ from the Materials Project"]}, "opposite_growth": {"chemical_potentials_from_elements_at_0_K_eV": {"Zn": -0.02}, "in_equilibrium_with": ["solid ZnSb from the Materials Project", "solid Sr₄Zn₅₁ from the Materials Project"], "adds_to_formation_energy_eV": 0.18}}, "ground_state": {"method": "r²SCAN+rVV10", "program": "our DFT code", "energy_above_hull_meV_per_atom": 0, "magnetic_order": "none"}, "notes_on_the_results": {"notes": ["Charges from +2 to −2 were calculated, in a supercell of 50 atoms whose images lie 10.9 Å apart. There, at one mean-value k-point, away from Γ, VASP relaxed 16 defect structures with PBEsol, and then, with r²SCAN+rVV10, the best at each charge that the defect held. A relaxation stops, often at its first step in the second functional, once it is predicted to gain under 4 meV more in the first or 8 meV in the second, and that gain is counted. One that runs out of steps may have up to 50 meV left. The size correction (after Kumagai and Oba) uses a static permittivity of 18 to 21 by axis, from our DFT code's perturbation theory with r²SCAN. That functional gives this crystal next to no gap, so the permittivity is a rough one, from a coarse k-mesh that avoids the points of high symmetry.", "Aligned by the mean electrostatic potential, HSE06's valence-band top lies 0.15 eV below r²SCAN+rVV10's, and its conduction-band bottom 0.25 eV above r²SCAN+rVV10's, whose bands overlap by 0.02 eV with the supercell's settings. Since its bands meet or nearly do, r²SCAN+rVV10's edges needn't be the same states as HSE06's, so whatever rests on them is rough. Spin–orbit coupling is left out, and may narrow that gap by up to a few tenths of an eV. Unless it is said below, a deep level stays put while those edges move, so its depth changes by that edge's shift.", "The level (0/−1) is shallow: no deeper state of its hole was found by a search that began in PBEsol, and a hydrogen-like model with a calculated band mass of 0.33 free-electron masses binds it by roughly 0.013 eV. The level (−1/−2) is shallow: no deeper state of its hole was found by a search that began in PBEsol, and a hydrogen-like model with a calculated band mass of 0.33 free-electron masses binds it by roughly 0.05 eV.", "At a charge of −2, its 4 nearest Sb (at first 2.69 to 2.78 Å away) move by up to 0.2 Å outwards and 0.1 Å inwards.", "With the Fermi level at the valence-band top, the formation energy is 3.05 eV at a charge of +2. By these runs that charge is never stable, and in a larger cell the defect may not keep it.", "With so narrow a gap in r²SCAN the bands are far from parabolic, so the band mass is rough, and so is a shallow level's depth.", "The remaining notes are on the crystal's structure and ground state.", "Learned potentials relaxed some other structures of this formula and put them higher, and DFT didn't calculate them, so one may still be lower.", "The ground state's bands, in r²SCAN+rVV10, touch or overlap only slightly, and that functional can close a real gap."]}, "run_times": {"this_property": ["Our DFT code, r²SCAN single point, 2 runs (5 atoms): 6 s (75 k-points) and 9 s (847 k-points) on 4 vCPUs (AMD EPYC).", "Our DFT code, r²SCAN single point with band energies, 2 runs (5 atoms, 375 k-points): 7 s (bands at 9 k-points) and 15 s (bands at 203 k-points) on 4 vCPUs (AMD EPYC).", "Our DFT code, r²SCAN single point with band energies (5 atoms, 375 k-points, bands at 679 k-points): 8 s on 16 vCPUs (AMD EPYC).", "Our DFT code, HSE06 single point with band energies, 4 runs (5 atoms, 144 k-points): from 32 s (bands at 1 k-point) to 52 s (bands at 4 k-points) on 16 vCPUs (AMD EPYC), summing to 3.0 min.", "Our DFT code, r²SCAN single point with band energies (5 atoms, 196 k-points, bands at 4 k-points): 6 s on 4 vCPUs (AMD EPYC).", "Our DFT code, r²SCAN DFPT permittivity and Born charges with their ground state (5 atoms, 75 k-points): 2.4 min on 4 vCPUs (AMD EPYC).", "Our DFT code, r²SCAN DFPT Γ-point phonons with their ground state (5 atoms, 75 k-points): 4.7 min on 4 vCPUs (AMD EPYC).", "pydefect, finite-size charge corrections, 10 runs: 2 to 4 s each on 4 vCPUs (AMD EPYC), summing to 28 s.", "Its runs, timed or not, include those on the perfect crystal, and any on an element, but not those behind its hull of competing phases."]}}